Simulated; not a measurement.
{"material": "amorphous Ge₄₇Te₃₆Se₁₇", "nominal_atomic_percent": {"Ge": 47.0, "Se": 17.0, "Te": 36.0}, "how_its_cells_were_made": "A learned potential (a NEP) cooled 6 melts of about 100 atoms (starting temperature 1200 K) at 0.7 to 2.1 K/ps, under 0.3 GPa, and another, PET-MAD, annealed them. VASP, in r²SCAN+rVV10 without spin, then relaxed each glass's atoms and volume at 0 K. The melts were cooled under a load, which was chosen to bring six trial glasses near their measured densities. So fast a quench leaves more disorder than a real glass has, and the composition may really crystallise or unmix.", "cells": 6, "density": {"method": "The volume that VASP's r²SCAN+rVV10 gave after the learned potential's quench.", "known_error": "It was about 4% under the measured density in 32 chalcogenide glasses and films.", "g_per_cm3": 5.24}, "thermal_conductivity": {"method": "Calculated by the harmonic theory of Allen and Feldman, in r²SCAN+rVV10 without spin, by our plane-wave PAW DFT code. That relaxed each cell's atoms again at its volume, to 0.003 eV/Å, and found its force constants by perturbation theory, at 300 eV and Γ. They were interpolated to 4×4×4 wavevectors, with the long-ranged forces of the Born charges. Those forces are left out in cells 1, 3, 4, 5 and 6, and the levels there are smeared by 0.05 eV. A mode's diffusivity sums its couplings to the others by the heat flux, and we gave that sum's delta function a Gaussian's standard deviation of 0.34 to 0.36 meV, which is four spacings of the lower half of the modes. The modes have Bose–Einstein statistics, and the structure is frozen at every temperature. Anharmonicity, the long free paths of sound waves, any electrons' heat and a film's interfaces are left out.", "known_error": "It usually reads low, and it failed its check on changes. For about 35 chalcogenide glasses and films at room temperature, it gave a median of about 0.75 of the measured value, and 0.6 to 1.15 for eight in ten. Most bulk selenides read about 0.7, as did Ge₂Sb₂Te₅, the best-measured film, while one laboratory's films and two Te-rich glasses mostly read high. It followed the changes among bulk Ge–Ga–Se glasses, but among like tellurides it did worse than assuming none. Other temperatures are unchecked, and many such glasses soften or crystallise below 600 K.", "numerical_tests": "In tests on about ten chalcogenide cells, another k-point moved the value at 300 K by up to 4%, and the recommended 500 eV by about 1% at most. Leaving out the Born charges' forces lowered it by 2 to 6%. VASP's force constants, with our own sum, gave 7% more in one cell. Twice the atoms moved GeSe₂'s by −1 ± 3%.", "at_300_k_w_per_m_k": 0.165, "its_standard_error_over_the_cells": 0.003, "by_cell_at_300_k_w_per_m_k": {"1": 0.169, "2": 0.154, "3": 0.16, "4": 0.164, "5": 0.173, "6": 0.17}, "thermal_diffusivity_at_300_k_mm2_per_s": 0.122, "by_temperature_w_per_m_k": {"100 K": 0.151, "150 K": 0.159, "200 K": 0.162, "250 K": 0.164, "300 K": 0.165, "400 K": 0.166, "500 K": 0.166, "600 K": 0.166}, "notes_on_the_results": {"cautions": ["Cell 3: Its response to a field was very uneven, or off by over 10% by the program's estimate, so it was run again without the field."]}}, "minimum_thermal_conductivity": {"method": "Cahill and Pohl's formula, for comparison, with the speeds of sound from Voigt's averages of VASP's r²SCAN+rVV10 elastic constants. For those a learned potential proposed how the ions follow a strain.", "known_error": "It reads high. For about 35 chalcogenides, the value at 300 K was a median 1.3 times the measured one, and 1.1 to 2.1 for eight in ten. Such cells' Young's moduli average about 14% under the measured ones, so the speeds are probably a little low.", "longitudinal_and_transverse_speeds_km_per_s": [2.57, 1.43], "at_300_k_w_per_m_k": 0.31, "at_high_temperature_w_per_m_k": 0.32}, "thermodynamics": {"method": "Our harmonic sums over the same r²SCAN+rVV10 modes of our DFT code, at constant volume.", "known_error": "They weren't checked against measurements. They leave out anharmonicity, expansion, the glass transition and the configurational entropy.", "heat_capacity_j_per_g_k": {"100 K": 0.202, "150 K": 0.233, "200 K": 0.246, "250 K": 0.253, "300 K": 0.257, "400 K": 0.261, "500 K": 0.263, "600 K": 0.264}, "vibrational_entropy_at_300_k_j_per_k_and_mole_of_atoms": 43.9, "zero_point_energy_mev_per_atom": 22.7}, "vibrations": {"method": "Our sums over the same harmonic r²SCAN+rVV10 modes and Allen–Feldman diffusivities of our DFT code, with the cells pooled. A participation ratio is 1 where all atoms share a mode's energy equally.", "known_error": "They weren't checked against measurements. In four cells of various glasses, VASP's wavenumbers agreed within about 5 cm⁻¹ (root mean square). So small a cell describes the lowest band poorly, and overstates a localised mode's participation ratio.", "columns": ["per cent of the modes", "their mean diffusivity in mm²/s", "per cent of the conductivity at 300 K", "their mean participation ratio at Γ", "per cent of the infrared intensity at Γ, by the Born charges of cell 2"], "by_wavenumber_per_cm": {"0 to 20": [1.9, 0.585, 9.2, 0.28, 0.8], "20 to 40": [8.7, 0.312, 22.9, 0.44, 1.4], "40 to 60": [12.7, 0.218, 23.4, 0.46, 3.0], "60 to 80": [13.6, 0.161, 18.4, 0.49, 5.5], "80 to 100": [11.2, 0.114, 10.6, 0.43, 6.4], "100 to 120": [6.7, 0.074, 4.1, 0.29, 9.2], "120 to 140": [6.5, 0.049, 2.6, 0.23, 9.8], "140 to 160": [7.7, 0.049, 3.0, 0.23, 8.2], "160 to 180": [7.2, 0.037, 2.1, 0.18, 12.5], "180 to 200": [6.2, 0.031, 1.5, 0.15, 11.3], "200 to 220": [6.2, 0.022, 1.1, 0.12, 11.2], "220 to 240": [4.8, 0.014, 0.5, 0.09, 9.1], "240 to 260": [3.5, 0.009, 0.2, 0.07, 6.0], "260 to 280": [2.3, 0.004, 0.1, 0.05, 3.7], "280 to 300": [0.8, 0.003, 0.0, 0.04, 1.8], "300 to 320": [0.1, 0.0, 0.0, 0.02, 0.0]}}, "notes_on_the_results": {"remarks": ["1 of the 6 melts showed Bragg peaks at first, and ended amorphous only when cooled again, faster."]}, "run_times": ["r²SCAN+rVV10 relaxation, perturbation theory and Allen–Feldman sums in our DFT code, 5 runs (100 atoms): 955 to 1,028 s each on 16 vCPUs (AMD EPYC).", "r²SCAN+rVV10 relaxation, perturbation theory with a field and Allen–Feldman sums in our DFT code, 2 runs (100 atoms): 1,248 to 1,307 s each on 16 vCPUs (AMD EPYC)."]}